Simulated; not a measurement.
{"formula": "Na2NpSe3", "space_group": "C2/m", "property": "band gap", "method": {"name": "HSE06, without phonons or spin–orbit coupling", "program": "dft", "known_error": "We have no test on such magnets, and in our tests on four magnetic dioxides of actinides HSE06 missed the measured gap by 0.3 eV on average."}, "notes": ["Whether the gap is direct is judged in the zone of the magnetic cell, which is twice as large as the crystal's primitive cell and folds its bands.", "Spin–orbit coupling, which is left out, splits a partly filled f shell, and may change this gap markedly.", "The remaining notes are on the crystal's structure and ground state.", "A partly filled 5f shell has several states in r²SCAN, and a calculation can end in one that is up to 0.1 eV per atom above the lowest, with another gap and another ranking of the magnetic orders.", "The ground state's moments on neptunium are the spins alone, without the orbital moments that spin–orbit coupling brings. The real moments on neptunium, and their order, may be quite different, or they may vanish.", "r²SCAN puts the filled 5f levels of neptunium too high and the empty ones too low, so the real gap may be much wider than r²SCAN's.", "r²SCAN+rVV10 can choose the wrong magnetic order, or give one to a crystal that really has none."], "caution": "The crystal's structure or ground state is in some doubt; see the notes after the results.", "structure": {"cell": {"a": 7.228, "b": 12.516, "c": 7.22, "beta": 109.56}, "sites": [["Na", "2a", 0, 0, 0], ["Na", "2d", 0, 0.5, 0.5], ["Na", "4g", 0, 0.3399, 0], ["Np", "4h", 0, 0.1673, 0.5], ["Se", "4i", 0.2264, 0, 0.7341], ["Se", "8j", 0.2452, 0.1763, 0.2664]], "relaxed_in": "r²SCAN+rVV10", "starting_structure": "a calculated one, made by putting other elements into a structure from the Materials Project or the Crystallography Open Database and relaxing it with the learned potential PET-OMat"}, "values": {"band_gap_eV": 2.27, "gap_type": "direct", "least_direct_gap_eV": 2.27, "band_gap_with_spin_orbit_eV": null}, "ground_state": {"method": "r²SCAN+rVV10", "program": "dft", "energy_above_hull_meV_per_atom": 0, "band_gap_eV": 1.17, "band_gap_with_spin_orbit_eV": 1.02, "magnetic_order": "antiferromagnetic"}, "notes_on_the_results": {"notes": ["HSE06 with spin–orbit coupling isn't set up here for magnets. The change that the coupling makes in r²SCAN+rVV10 would leave a gap of 2.12 eV, but what it does to this partly filled shell there needn't hold in HSE06.", "The remaining notes are on the crystal's structure and ground state.", "The ground state's band edges weren't searched for again with spin–orbit coupling, so its gap with that may be too wide."]}, "run_times": {"this_property": ["HSE06 single point with band energies, 2 runs (24 atoms, 18 k-points, bands at 6 k-points, spin-polarised): 13 to 38 min each on 32 vCPUs.", "PBEsol+U single point, 2 runs (24 atoms, 4 k-points, spin-polarised): 13 s to 2.8 min each on 4 vCPUs (AMD EPYC).", "PBEsol+U search for the lowest filling of the orbitals (24 atoms, 4 k-points, spin-polarised, light settings): 5.0 min on 4 vCPUs (AMD EPYC).", "Together these used 27 vCPU-hours."]}}